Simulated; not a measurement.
{"formula": "C2H8AuBrN4S2", "space_group": "C2/c", "property": "refractive index and optical absorption", "method": {"name": "r²SCAN+rVV10 by independent particles, moved to HSE06's gap, without excitons, local fields, phonons or spin–orbit coupling", "program": "dft", "known_error": "In our tests on three crystals of molecules or rare-gas atoms the refractive index was 6 to 9% too high, partly because their relaxed cells are denser than the measured ones."}, "notes": ["Local fields, which are strong in a molecule or a molecular ion, would lower the index most along its bonds, and can halve the birefringence. If p, d or f levels of Au form a band edge, spin–orbit coupling mixes them, which can shrink the spread between polarisations.", "The onsets rest on HSE06's gap, which is too narrow in such crystals, and leave out excitons, which lower a real edge and so take back much of that error, or reverse it. In our two tests, that gap lay 0.3 and 0.4 eV above the measured edge of absorption.", "The remaining notes are on the crystal's structure and ground state.", "In a crystal of molecules, the gap in r²SCAN+rVV10 was typically 35 to 45% narrower than by G₀W₀ in our tests.", "With spin–orbit coupling a gap in r²SCAN+rVV10 is usually too narrow, so it needn't be nearer the real one than the gap without."], "caution": "Some of these results are doubtful; see the notes after them.", "structure": {"cell": {"a": 8.613, "b": 16.118, "c": 6.469, "beta": 98.06}, "sites": [["Au", "4a", 0, 0, 0], ["C", "8f", 0.2414, 0.1375, 0.206], ["N", "8f", 0.1823, 0.4298, 0.718], ["N", "8f", 0.2127, 0.2889, 0.7165], ["H", "8f", 0.1024, 0.4254, 0.5864], ["H", "8f", 0.1213, 0.284, 0.5997], ["H", "8f", 0.2141, 0.4866, 0.7746], ["H", "8f", 0.2219, 0.2623, 0.2418], ["S", "8f", 0.0888, 0.1343, 0.003], ["Br", "4e", 0, 0.3689, 0.25]], "relaxed_in": "r²SCAN+rVV10", "starting_structure": "a measured one from the Crystallography Open Database"}, "values": {"refractive_index_at_long_wavelengths": 1.94, "electronic_permittivity": 3.78, "refractive_index_at_589_nm": 2.01, "refractive_index_at_589_nm_by_polarisation": {"at 31° from a": 1.81, "along b": 2.08, "at 39° from c": 2.13}, "birefringence_at_long_wavelengths": 0.28, "birefringence_at_589_nm": 0.321, "abbe_number": 18, "onset_of_direct_absorption_at_1_per_μm_eV": 3.83, "onset_above_band_gap_eV": 0.0, "onset_of_direct_absorption_at_10_per_μm_eV": 3.87, "direct_absorption_at_589_nm_per_μm": 0, "efficiency_of_an_ideal_solar_cell_0.5_μm_thick_by_direct_absorption_percent": 0.2}, "ground_state": {"method": "r²SCAN+rVV10", "program": "dft", "energy_above_hull_meV_per_atom": 49, "magnetic_order": "none"}, "notes_on_the_results": {"notes": ["Every transition is moved up by 0.65 eV, which makes the least direct gap 3.83 eV, as in HSE06. That is also its band gap.", "The transition across r²SCAN+rVV10's least direct gap, at Γ, is allowed: its Kane energy 2|p|²/m is 3.66 eV, as a mean over polarisations.", "Some polarisation reaches 1 per μm at 3.83 eV, and at 4.27 eV all of them do, a spread of 0.44 eV. The first polarisation lies perpendicular to the ab plane and the last along b, 90° apart.", "Up to 11 eV, the mean ε₂, smoothed by 0.1 eV, has 5 peaks, of which the lowest in energy and the most prominent are 1.9 at 4.0 eV, 2.5 at 4.7 eV, 4.2 at 5.9 eV and 4.3 at 6.6 eV.", "Spin–orbit coupling, which is left out, narrows the least direct gap by 0.22 eV, and may move the onsets by as much."]}, "run_times": {"this_property": ["HSE06 single point with band energies (36 atoms, 12 k-points, bands at 4 k-points): 25 s on 16 vCPUs (AMD EPYC).", "r²SCAN+rVV10 single point with independent-particle optics (36 atoms, 45 k-points, 174 bands, k·p interpolation between the k-points): 30 s on 16 vCPUs (AMD EPYC).", "r²SCAN+rVV10 single point with independent-particle optics (36 atoms, 45 k-points, 1 k-point for the optics, 54 empty bands): 20 s on 16 vCPUs (AMD EPYC).", "Together these used 20 vCPU-minutes."]}}